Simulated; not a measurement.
{"formula": "Ca2SnGeN4", "space_group": "Pmn2_1", "property": "dielectric response", "method": {"name": "r²SCAN perturbation theory, at 0 K", "program": "dft", "known_error": "In our tests against measurements, in r²SCAN, electronic permittivities of main-group and closed-shell compounds were typically 4% too high (65 crystals), and static ones under 20 were 4% off (85, mostly measured at room temperature)."}, "notes": ["In our tests on crystals that have gaps under 1.5 eV and no Pb or Bi, the electronic permittivity was up to 40% off.", "The indices and the reflectance, at normal incidence, hold well below the gap and above the vibrations, and the polarisability is by Clausius and Mossotti's relation. A single permittivity is a mean over directions, and the single index and the reflectance follow from the mean electronic permittivity. The principal indices are listed lowest first, and the birefringence is their spread.", "Tensors have x along a and y in the plane of a and b, and a Born tensor is that of the atom at its site's listed position, with a row for each direction of the field. An element's sites are numbered in the structure's order.", "The listed frequencies are harmonic, at Γ and transverse, with each degenerate set given once. Stability away from Γ wasn't calculated.", "The values leave out spin–orbit coupling.", "The remaining notes are on the crystal's structure and ground state.", "The gap in r²SCAN is typically 20 to 30% too narrow, by our tests."], "caution": "Some of these results are doubtful; see the notes after them.", "values": {"static_permittivity": 11.0, "electronic_permittivity": 5.54, "ionic_permittivity": 5.44, "refractive_index": 2.35, "principal_refractive_indices": [2.243, 2.326, 2.486], "birefringence": 0.243, "reflectance_below_the_gap": 0.163, "electronic_polarisability_Å3_per_formula_unit": 17.5, "static_permittivity_tensor": [[12.1, 0, 0], [0, 8.65, 0], [0, 0, 12.2]], "electronic_permittivity_tensor": [[6.18, 0, 0], [0, 5.03, 0], [0, 0, 5.41]], "born_charges_e": [{"site": "Ca", "mean": 2.19, "tensor": [[1.85, 0.05, 0.04], [0.09, 2.5, 0.19], [0.01, 0.34, 2.22]]}, {"site": "Sn", "mean": 3.19, "tensor": [[3.74, 0, 0], [0, 2.5, -0.05], [0, 0.39, 3.33]]}, {"site": "Ge", "mean": 3.09, "tensor": [[3.82, 0, 0], [0, 2.46, 0.16], [0, -0.64, 3.0]]}, {"site": "N1", "mean": -2.56, "tensor": [[-2.13, 0, 0], [0, -2.61, 0.25], [0, 0.56, -2.94]]}, {"site": "N2", "mean": -2.6, "tensor": [[-2.16, 0, 0], [0, -2.39, -0.19], [0, -0.22, -3.24]]}, {"site": "N3", "mean": -2.75, "tensor": [[-3.49, -0.21, -0.09], [-0.11, -2.48, -0.1], [-0.07, -0.14, -2.29]]}], "infrared_active_frequencies_cm-1": [121, 137, 156, 157, 185, 187, 201, 211, 212, 233, 256, 267, 290, 300, 306, 308, 341, 349, 375, 413, 465, 479, 494, 499, 511, 520, 523, 580, 599, 606, 620, 707, 713, 737, 761], "permittivity_that_each_adds": [0.0, 0.0, 0.05, 0.01, 0.01, 0.01, 0.25, 0.0, 0.0, 0.39, 0.02, 0.03, 0.03, 0.32, 0.25, 0.04, 0.04, 0.57, 0.06, 0.71, 0.62, 0.31, 0.05, 0.45, 0.52, 0.03, 0.2, 0.0, 0.05, 0.0, 0.17, 0.02, 0.11, 0.05, 0.08], "other_optical_frequencies_cm-1": [81, 129, 152, 213, 260, 332, 408, 459, 512, 534], "highest_polar_longitudinal_frequency_cm-1": 793}, "structure": {"cell": {"a": 6.753, "b": 6.608, "c": 5.441}, "sites": [["Ca", "4b", 0.2484, 0.1703, 0], ["Sn", "2a", 0, 0.3564, 0.4799], ["Ge", "2a", 0, 0.6546, 0.9745], ["N", "2a", 0, 0.3951, 0.1025], ["N", "2a", 0, 0.6341, 0.6358], ["N", "4b", 0.234, 0.8088, 0.053]], "relaxed_in": "r²SCAN", "starting_structure": "a calculated one from the Alexandria database"}, "ground_state": {"method": "r²SCAN", "program": "dft", "energy_above_hull_meV_per_atom": 96, "magnetic_order": "none"}, "notes_on_the_results": {"notes": ["The k-mesh may be coarse for the vibrations. It wasn't refined further, since a small error in their forces would change the static permittivity by under 4%.", "The least direct gap is only 1.32 eV in r²SCAN, whose gaps are usually too narrow, so the electronic permittivity and the figures that grow with it may be too large. In our tests r²SCAN's ε∞ was 7% above measurement in GaAs, but 29% in Cu₂O, whose band edge has d states.", "Of the 5.44 that the ions add to the mean permittivity, 0.71 comes from the vibration at 413 cm⁻¹ (kinetic energy 81% N and 17% Ca), 0.62 from that at 465 cm⁻¹ (90% N) and 0.57 from that at 349 cm⁻¹ (66% N, 19% Ge and 15% Ca). The lowest vibration that adds 0.1 or more is at 201 cm⁻¹ (59% Ca and 34% Sn), and adds 0.25. The polar vibrations' mean frequency, weighted by what each adds and taken over inverse squares, is 363 cm⁻¹. That leaves out those under 201 cm⁻¹, which together add only 0.08.", "The lowest optical vibration's kinetic energy is 43% Sn, 24% Ca, 17% Ge and 16% N, and the highest one's 95% N.", "In this method a strain lowers the structure's energy, so it is mechanically unstable, and these values are for it undistorted."]}, "run_times": {"this_property": ["r²SCAN DFPT Γ-point phonons, permittivity and Born charges with their ground state (16 atoms, 96 k-points, further k-points of its own for the field's response): 2.0 min on 16 vCPUs (Intel Xeon)."]}}